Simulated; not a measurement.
{"formula": "Ca2ZrIr4Ge3", "space_group": "P-4m2", "property": "orbital make-up of the electronic states", "method": {"name": "r²SCAN, with Löwdin's projections of the states", "program": "our DFT code", "known_error": "In our tests on 61 crystals, our DFT code and VASP agreed within 0.05 eV on a centre and 1 point on a share nine times in ten, but another choice of orbitals often changes a share by 10 to 60% of itself, and typically moves a centre by 0.1 eV, or by 0.3 for an early metal's d and 0.7 for a metal's p."}, "notes": ["Our DFT code projects the states on free atoms' orbitals, made orthogonal by Löwdin's method, and our own script averages over energy, so counts and shares are approximate.", "A shell's centre is the mean energy of the middle 80% of its filled states, over all its element's atoms, and its marks are the means around their 10% and 90% points. Its count includes its share of the bonds, so a formally empty shell has one too.", "Energies are from the Fermi level, and states are counted down to −12 eV, or −17 for Zr 4d, Ge 4s and Ge 4p. A shell may have gaps between its marks, so its centre is a mean and needn't be a level. Weight in a distant band can pull a mark far out, and the centre too.", "Densities of states are of both spins, and are converged to about 5%, except beside narrow peaks and in dips. Those at the Fermi level are averaged over about 0.1 eV, so beside a steep edge they take in its tail.", "The rest of the states lies in shells that aren't named, such as most elements' outer s, or in no orbital, as between the atoms. Most metals' empty p shells aren't projected on, so their neighbours' counts and shares take in part of that weight.", "The empty d shell of Ca is projected on for the shares, and not for the counts.", "The d shell of Ca is wide enough to take in part of the neighbours' states, so its weight at the Fermi level can be too high.", "These states are calculated without spin–orbit coupling, which would split Ir 5d."], "structure": {"cell": {"a": 4.155, "c": 10.865}, "sites": [["Ca", "2g", 0, 0.5, 0.2692], ["Zr", "1a", 0, 0, 0], ["Ir", "1c", 0.5, 0.5, 0.5], ["Ir", "1d", 0, 0, 0.5], ["Ir", "2g", 0, 0.5, 0.8534], ["Ge", "1b", 0.5, 0.5, 0], ["Ge", "2g", 0, 0.5, 0.6238]], "relaxed_in": "r²SCAN", "starting_structure": "a calculated one from the Alexandria database"}, "values": {"filled_shells": {"Zr 4d": {"electrons_per_atom": 3.0, "centre_eV": -3.06, "lower_mark_eV": -5.8, "upper_mark_eV": -0.5}, "Ir 5d": {"electrons_per_atom": 8.2, "centre_eV": -3.01, "lower_mark_eV": -5.1, "upper_mark_eV": -1.4}, "Ge 4s": {"electrons_per_atom": 1.5, "centre_eV": -9.64, "lower_mark_eV": -10.7, "upper_mark_eV": -4.5}, "Ge 4p": {"electrons_per_atom": 3.0, "centre_eV": -4.04, "lower_mark_eV": -6.0, "upper_mark_eV": -1.1}}, "states_at_the_fermi_level_per_eV_per_atom": 0.46, "mean_states_per_eV_per_atom_in_ranges_from_the_fermi_level": {"−1.5 to 0 eV": 0.45, "−0.3 to 0 eV": 0.42, "0 to 0.3 eV": 0.54, "0 to 1.5 eV": 0.5}, "shares_at_the_fermi_level_percent": {"Ir 5d": 33, "Ge 4p": 20, "Ca 3d": 15, "Zr 4d": 14, "Ge 4s": 3, "the rest": 14}, "states_at_the_fermi_level_per_eV_per_atom_of_its_element": {"Ca 3d": 0.35, "Zr 4d": 0.65, "Ir 5d": 0.39, "Ge 4s": 0.05, "Ge 4p": 0.32}}, "ground_state": {"method": "r²SCAN", "program": "our DFT code", "energy_above_hull_meV_per_atom": 25, "magnetic_order": "none"}, "notes_on_the_results": {"notes": ["Within 1.5 eV of the Fermi level the density of states, per eV and atom and averaged over about 0.1 eV, is highest (0.84) at the lower end of that range. Within 1.5 eV of the Fermi level it is lowest (0.37) at +1.35 eV."]}, "run_times": {"this_property": ["Our DFT code, r²SCAN single point with density of states, 2 runs (10 atoms, 324 k-points, 1,536-point k-mesh for the density of states): 36 to 40 s each on 16 vCPUs (AMD EPYC).", "Of these, the runs added for the analysis of the shells (methods run: r²SCAN) used 9.6 vCPU-minutes.", "Of these, the runs added for the analysis of the Fermi level (methods run: r²SCAN) used 11 vCPU-minutes.", "A calculation may also rest on runs that weren't added for it."]}}